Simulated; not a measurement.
{"property": "XPS core-level shifts at a defect", "host": "α-Al₂O₃", "formula": "Al2O3", "space_group": "R-3c", "defect": "Ca on a site of Al next to an interstitial Cu", "symbol": "Ca_Al–Cu_i(0)", "charge": 0, "series": ["Core-level shifts of Cu in α-Al₂O₃", "Core-level shifts of Ca in α-Al₂O₃", "Core-level shifts of the host's atoms around a guest on a site of Al next to an interstitial Cu in α-Al₂O₃"], "method": "Every value is calculated by DFT, and not measured, in the plane-wave PAW program VASP 6.6.1. The cell has 190 sites, on a lattice from r²SCAN in our DFT code, with one mean-value k-point, a cutoff of 410 eV, a finer grid for the density than usual and the PAW files Al_GW, Ca_sv, Cu and O. The start is the lowest state of this charge in an earlier search of many sites, shapes and spins, in r²SCAN and HSE06. Its relaxation is in the meta-GGA r²SCAN, as a closed shell. That state's bonds, charges and core levels are used to choose at most three atoms, within 5.5 Å of the defect. On that structure, r²SCAN, the screened hybrid HSE06 and the GGA PBEsol give each one's binding energy as the difference of two total energies (ΔSCF), without and with a whole core hole. Its electron leaves the cell, the valence electrons relax, and the atoms and the other core electrons are held. The hole has no spin, and there is no spin–orbit coupling. Such an energy holds a constant of the PAW file, so only its shift is given, from a reference in the same supercell. Our own code aligns each cell with the perfect one by its far atoms' core levels, and takes out the potential of a charged defect's images, as Kumagai and Oba's point charges (Phys. Rev. B 89, 195205) in the crystal's calculated static permittivity. Bader charges are from critic2, with the smooth valence density summed in the whole density's basins, so they can differ from all-electron ones. The warm-ups start from neutral atoms' density, which in a charged cell draws a harmless warning from VASP's mixer (BRMIX).", "definitions": "A positive shift is to a higher binding energy. It's that between two peaks of one sample, with one Fermi level, in the limit of few defects. A defect that moves the Fermi level also moves all the peaks together, which isn't counted. A charged defect's own potential is counted, with no screening by free carriers or by a nearby defect of the other sign. The initial-state part is from the Kohn–Sham core level in the ground state, and the screening part is the rest, which is negative where the electrons screen the hole better than at the reference. The final state is the one that an SCF with a closed shell reached, and there are no satellites, widths or intensities. Few atoms lie beside a dilute defect, so a shift doesn't show that its peak could be seen. A small v is a vacancy.", "lab_check": "This method missed its lab check, whose mark was a mean miss of 25%. On 36 shifts of a host's atom with one or two known bonds changed, r²SCAN's mean miss was 0.63 eV, or 56% of the measured shifts' mean size (59% in HSE06 and 52% in PBEsol). Of the 34 that were measured at 0.3 eV or more, it gave 33 the right sign and 1 almost no shift, but it gave the smaller shift of Si–H in silicon the wrong sign. All are lines of O, C, Si, Ge or As, so no metal's line was checked, and none was measured at a lone defect in a bulk crystal. They are of the same bond at a surface, at an interface or in a film, where its strain, screening and charge differ. Our shift was too large in 13 of the 14 where our defect was charged (mostly O–H), and too small in 15 of the 22 where it was neutral. On 6 shifts between two forms of a guest, mostly in heavily doped or implanted samples, r²SCAN's mean miss was 2.55 eV (89%), with every sign right. Most of that miss is from two shifts in SiO₂ between forms of opposite charge, which it made about 2.5 times too large.", "known_error": "In our tests in r²SCAN, a cell about twice as large moved 35 shifts at 16 charged defects by a mean 0.02 eV (1.5% of their mean size) and at most 0.08, and 12 shifts at 6 neutral ones by a mean 0.04 eV (6%) and at most 0.15, at a deep defect in silicon. A cutoff of 600 eV with harder PAW files for the light elements moved 20 shifts by a mean 0.01 eV (0.7%). Like atoms' core levels in the perfect cells differ by up to 0.04 eV, and mostly by under 0.01, so a shift of under 0.1 eV means little. Searching 61 defects again, with three times the random moves, found a lower state at 7 of their 183 stable charges (4%).", "notes": ["In our tests on a few gas molecules, the frozen core of this PAW file for Al put two Al 2p shifts a mean 0.15 eV (12%) off all-electron ΔSCF's in PySCF."], "lines": [{"line": "Cu 2p", "atom": "Cu1", "which": "the defect's own Cu", "neighbours_in_r²SCAN": "6 O at 2.01 to 2.13 Å and 2 Al at 2.17 to 2.29 Å", "Bader_charge_in_r²SCAN_e": 0.54, "against": "the line of Cu_Al(-2) in the same crystal", "shift_eV": {"r²SCAN": 2.44, "HSE06": 2.49, "PBEsol": 2.37}, "agreement_between_methods": "The three methods agree on the sign. They span 0.12 eV, or 5% of their mean size.", "parts_in_r²SCAN_eV": {"initial_state": 2.39, "screening": 0.05}, "alignment_and_images_included_in_r²SCAN_eV": 0.78, "reference_sites_in_r²SCAN": [{"neighbours": "3 O at 1.93 Å", "Bader_charge_e": 0.68}]}, {"line": "Ca 2p", "atom": "Ca2", "which": "the defect's own Ca", "neighbours_in_r²SCAN": "6 O at 2.06 to 2.40 Å", "Bader_charge_in_r²SCAN_e": 1.49, "against": "the line of Ca_Al(-1) in the same crystal", "shift_eV": {"r²SCAN": 0.65, "HSE06": 0.67, "PBEsol": 0.6}, "agreement_between_methods": "The three methods agree on the sign. They span 0.07 eV, or 11% of their mean size.", "parts_in_r²SCAN_eV": {"initial_state": 0.74, "screening": -0.09}, "alignment_and_images_included_in_r²SCAN_eV": 0.42, "reference_sites_in_r²SCAN": [{"neighbours": "6 O at 2.08 to 2.29 Å", "Bader_charge_e": 1.5}]}, {"line": "Al 2p", "atom": "Al12", "which": "the Al whose bonds the defect changes most, or one of several such, which is on or near a site of its own, 2.2 Å from the nearest part of the defect", "neighbours_in_r²SCAN": "6 O at 1.80 to 2.14 Å and 1 Cu at 2.17 Å", "Bader_charge_in_r²SCAN_e": 2.48, "against": "the line of Al in the perfect crystal", "shift_eV": {"r²SCAN": -0.25, "HSE06": -0.14, "PBEsol": -0.22}, "agreement_between_methods": "The three methods agree on the sign. They span 0.11 eV, or 54% of their mean size.", "parts_in_r²SCAN_eV": {"initial_state": -0.02, "screening": -0.23}, "alignment_and_images_included_in_r²SCAN_eV": 0.1, "reference_sites_in_r²SCAN": [{"neighbours": "6 O at 1.86 to 1.97 Å", "Bader_charge_e": 2.52}]}], "structure_in_r²SCAN": {"shape": "One Cu lies between the sites, with 6 O at 2.01 to 2.13 Å and 2 Al at 2.17 to 2.29 Å. One Ca lies 0.49 Å from a 6-fold site of Al, with 6 O at 2.06 to 2.40 Å. Those two atoms are 4.90 Å apart.", "largest_force_eV_per_Å": 0.02, "triplet_above_the_closed_shell_at_this_structure_and_k_point_eV": 4.95, "nearest_and_most_shifted_atoms": {"columns": "atom, x, y and z (Å from the defect's middle), Bader charge (e), and initial-state shift (eV; Al 2p, Ca 2p, Cu 2p and O 1s) from its own site in the perfect crystal, or for one of the defect's own atoms from its reference", "rows": ["Cu1 0.000 -0.001 2.452 +0.54 +2.39", "Ca2 0.000 0.001 -2.452 +1.49 +0.74", "O3 -0.966 -1.479 1.491 -1.62 +0.34", "O4 1.764 -0.094 1.490 -1.62 +0.34", "O5 -0.798 1.576 1.491 -1.62 +0.34", "O6 -0.903 -1.808 -2.833 -1.62 -0.88", "O7 2.018 0.124 -2.833 -1.62 -0.88", "O8 -1.116 1.688 -2.833 -1.62 -0.88", "O9 0.767 -1.491 3.765 -1.65 +0.45", "O10 0.909 1.412 3.764 -1.65 +0.45", "O11 -1.677 0.083 3.765 -1.65 +0.45", "Al12 0.000 0.002 0.280 +2.48 -0.02", "Al13 0.000 0.001 4.746 +2.51 +0.34", "O14 -1.554 0.009 -0.621 -1.65 -0.30", "O15 0.784 1.343 -0.621 -1.65 -0.30", "O16 0.770 -1.349 -0.621 -1.65 -0.30", "O17 3.946 1.445 -2.781 -1.67 -0.36", "O18 -3.224 2.697 -2.781 -1.67 -0.36"]}, "references": {"Ca_Al(-1)": "One Ca lies on a 6-fold site of Al, with 6 O at 2.08 to 2.29 Å.", "Cu_Al(-2)": "One Cu lies 0.54 Å from a 6-fold site of Al, with 3 O at 1.93 Å."}, "primitive_cell_Å": ["-4.7596 0.0000 0.0000", "2.3798 -4.1219 0.0000", "-2.3798 1.3740 4.3321"], "supercell_matrix": [[-2, -3, -1], [0, 2, -1], [3, 0, -1]], "nearest_image_Å": 12.7}, "run_times": ["r²SCAN relaxation in VASP, with core levels and a triplet's single point, 3 runs (190 to 191 atoms): 849 to 1,315 s each on 16 vCPUs (AMD EPYC, Intel Xeon).", "r²SCAN relaxation of the perfect cell in VASP, with core levels (190 atoms): 185 s on 16 vCPUs (Intel Xeon).", "r²SCAN single point in VASP, and its Bader charges in critic2, 4 runs (190 to 191 atoms): 337 to 443 s each on 16 vCPUs (AMD EPYC).", "r²SCAN single points without a core hole and with each, in VASP, from a semilocal warm-up, 5 runs (190 to 191 atoms): 408 to 903 s each on 16 vCPUs (AMD EPYC, Intel Xeon).", "HSE06 single point without a core hole, in VASP, from a semilocal warm-up, 4 runs (190 to 191 atoms): 898 to 1,504 s each on 16 vCPUs (AMD EPYC, Intel Xeon).", "HSE06 single point with a core hole, in VASP, from a semilocal warm-up, 7 runs (190 to 191 atoms): 964 to 1,622 s each on 16 vCPUs (AMD EPYC, Intel Xeon).", "PBEsol single points without a core hole and with each, in VASP, from a semilocal warm-up, 5 runs (190 to 191 atoms): 172 to 525 s each on 16 vCPUs (AMD EPYC, Intel Xeon).", "PBEsol single point without a core hole, in VASP, from a semilocal warm-up (190 atoms): 137 s on 16 vCPUs (AMD EPYC)."]}